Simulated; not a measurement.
{"material": "amorphous Si₆₀H₂₁N₁₉ at 2.312 g/cm³", "nominal_atomic_percent": {"H": 21.0, "N": 19.0, "Si": 60.0}, "how_its_cells_were_made": "Learned potentials (NEPs) cooled 6 melts of about 115 atoms (starting temperature 2900 to 3300 K) at 6.4 to 29 K/ps, at the stated density. Of several coolings of each, the amorphous one of lowest energy was annealed by the learned potential PET-MAD. The amorphous ones were 6 from NEP89. VASP, in r²SCAN+rVV10 without spin, then relaxed each glass's atoms at 0 K. Springs hindered gas molecules from forming while it was hot. The density is an input. So fast a quench leaves far more dangling bonds than a real film has, and the composition may really crystallise or unmix.", "cell": "Number 3 of 6. One cell's values scatter about the glass's.", "atoms_in_the_cell": {"H": 24, "N": 22, "Si": 69}, "structure": {"method": "A learned potential's quench, last relaxed in r²SCAN+rVV10 by our DFT code.", "cubic_cell_side_angstrom": 11.77, "positions_angstrom": {"H": [[9.06, 2.76, 11.25], [10.52, 4.35, 4.86], [9.85, 9.29, 3.23], [7.44, 10.08, 5.49], [6.37, 0.54, 8.73], [0.8, 7.14, 2.86], [0.54, 10.98, 8.85], [9.9, 0.7, 8.33], [6.25, 7.34, 2.02], [2.17, 7.25, 7.81], [7.01, 5.12, 1.13], [3.39, 6.04, 6.01], [4.47, 5.7, 8.17], [7.97, 1.89, 9.2], [5.92, 1.52, 7.38], [7.27, 11.63, 0.64], [5.38, 9.89, 6.69], [6.62, 7.22, 11.46], [10.91, 11.12, 5.85], [4.95, 6.9, 10.91], [8.54, 5.02, 3.67], [3.94, 8.2, 7.57], [6.53, 4.39, 10.6], [8.46, 0.95, 10.94]], "N": [[0.15, 9.26, 4.22], [7.66, 7.59, 4.16], [10.3, 6.85, 4.02], [8.55, 10.12, 10.75], [0.77, 9.31, 6.97], [6.12, 8.79, 8.93], [9.72, 11.65, 8.91], [7.2, 6.2, 8.87], [1.01, 6.93, 5.46], [6.73, 11.55, 9.29], [9.01, 8.24, 8.85], [10.01, 8.61, 6.1], [7.49, 7.71, 11.18], [10.2, 7.9, 11.33], [6.24, 7.39, 6.55], [8.82, 6.5, 6.58], [5.87, 9.96, 11.42], [5.82, 5.35, 4.73], [8.91, 5.31, 10.94], [11.34, 6.91, 7.95], [7.89, 9.3, 1.68], [8.78, 6.69, 1.7]], "Si": [[2.32, 5.9, 4.97], [1.83, 3.62, 5.36], [5.14, 2.8, 7.4], [1.78, 4.17, 7.81], [2.86, 9.2, 11.31], [6.72, 1.24, 4.65], [10.13, 2.95, 5.24], [7.32, 2.36, 2.66], [7.7, 4.83, 9.79], [0.11, 7.52, 4.09], [3.28, 6.53, 2.95], [4.45, 0.65, 4.38], [5.32, 10.34, 3.02], [8.98, 10.32, 2.65], [9.84, 9.08, 10.13], [9.91, 3.96, 11.52], [6.1, 4.08, 1.64], [0.93, 7.57, 7.08], [8.98, 6.79, 0.02], [2.14, 2.07, 1.76], [11.1, 10.92, 9.7], [1.44, 0.84, 6.85], [6.46, 1.06, 0.99], [5.48, 2.75, 11.58], [3.44, 6.82, 11.0], [2.94, 5.37, 0.98], [1.09, 1.99, 11.03], [7.94, 2.66, 6.03], [7.43, 7.81, 9.37], [0.68, 5.6, 0.63], [3.38, 1.94, 6.15], [4.0, 0.98, 0.69], [11.3, 9.7, 5.78], [0.36, 1.79, 5.01], [3.46, 2.78, 3.65], [10.94, 4.16, 1.85], [2.14, 10.4, 7.12], [7.35, 10.86, 4.22], [4.34, 3.06, 9.59], [10.38, 0.34, 1.88], [9.81, 7.58, 7.5], [0.7, 0.61, 3.03], [1.38, 10.19, 3.35], [7.63, 7.74, 2.43], [8.33, 11.65, 9.93], [11.6, 5.23, 8.38], [7.25, 6.11, 7.17], [0.14, 7.75, 11.72], [0.65, 2.19, 8.61], [6.38, 4.35, 6.06], [3.28, 10.65, 9.37], [9.67, 2.36, 2.77], [5.36, 8.58, 7.39], [6.09, 7.12, 4.86], [9.13, 7.42, 5.12], [3.24, 10.23, 4.93], [4.59, 10.41, 0.75], [11.76, 11.71, 0.02], [0.22, 4.24, 10.55], [5.64, 10.28, 9.7], [10.52, 3.31, 7.67], [3.14, 1.13, 10.25], [9.62, 5.71, 2.88], [7.44, 9.45, 0.05], [4.8, 4.82, 3.39], [1.07, 9.69, 0.95], [8.32, 3.05, 8.36], [4.37, 8.4, 3.94], [3.45, 5.2, 9.14]]}}, "density": {"method": "It's an input.", "g_per_cm3": 2.31}, "pressure": {"method": "The static pressure at that density, in r²SCAN+rVV10 by our DFT code.", "known_error": "It was within 1.5 GPa of VASP's in 19 films. It depends on the quench, and isn't a prediction of a deposited film's stress.", "gpa": 1.4}, "thermal_conductivity": {"method": "Calculated by the harmonic theory of Allen and Feldman, in r²SCAN+rVV10 without spin, by our plane-wave PAW DFT code. That relaxed the cell's atoms again at its volume, to 0.003 eV/Å, and found its force constants by perturbation theory, at 500 eV and the k-point (¼, ¼, ¼). They were interpolated to 4×4×4 wavevectors. The long-ranged forces of the Born charges are left out in this cell, where the filled and empty levels at that k-point, which may be a defect's, lie within 0.5 eV, and the levels there are smeared by 0.05 eV. A mode's diffusivity sums its couplings to the others by the heat flux, and we gave that sum's delta function a Gaussian's standard deviation of 1.2 meV, which is four spacings of the lower half of the modes. The modes have Bose–Einstein statistics, and the structure is frozen at every temperature. Anharmonicity, the long free paths of sound waves, any electrons' heat and a film's interfaces are left out.", "known_error": "It failed its check, and can read far too low. For 17 films of silicon nitride, silicon and carbon at room temperature, it gave a median 0.7 of the measured value, and 0.4 to 1.0 for eight in ten. It told them apart no better than one constant does. Hydrogenated silicon came out at a third of the measured value, and a bulk diamond-like carbon at under a tenth. Three carbon films read 0.8 to 1.5 at room temperature, and 0.4 to 0.9 at 100 K.", "cautions": ["Some of these results are doubtful; see the notes after them."], "at_300_k_w_per_m_k": 0.626, "along_x_y_and_z_at_300_k_w_per_m_k": [0.55, 0.584, 0.745], "by_temperature_w_per_m_k": {"100 K": 0.355, "150 K": 0.475, "200 K": 0.549, "250 K": 0.595, "300 K": 0.626, "400 K": 0.663, "500 K": 0.683, "600 K": 0.695}, "notes_on_the_results": {"cautions": ["In this cell, halving or doubling the Gaussian changes the value at 100 K by 11%."]}}, "run_times": ["r²SCAN+rVV10 relaxation, perturbation theory and Allen–Feldman sums in our DFT code (115 atoms): 731 s on 16 vCPUs (AMD EPYC)."]}